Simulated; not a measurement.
{"formula": "ZnSe", "space_group": "F-43m", "property": "the optical frequencies, with the atoms that move in each", "method": {"name": "lattice dynamics at Γ, starting from the crystal as relaxed in r²SCAN-L", "program": "VASP 6.6.1", "run_in": "r²SCAN-L", "as_run": ["VASP calculated the vibrations at Γ from displacements in r²SCAN-L, for the relaxed crystal."], "in_general": "The harmonic frequencies at the zone centre of the primitive cell are calculated in the ground state's own method and magnetic order, for a metal or an insulator. They leave out the longitudinal shift, anharmonicity and the rest of the zone, so they can't show that a crystal is stable. Against 15 or more crystals' measurements, r²SCAN's and HSE06's highest frequency was typically 2 or 3% off, more if soft. Our DFT code gives the force constants, or VASP the forces on displaced atoms, from which our own scripts take them. The scripts impose the crystal's symmetry and the acoustic sum rule, and find the modes."}, "notes": ["VASP calculated the vibrations at Γ from displacements in r²SCAN-L, for the relaxed crystal."], "structure": {"cell": {"a": 5.681}, "sites": [["Zn", "4a", 0, 0, 0], ["Se", "4c", 0.25, 0.25, 0.25]], "relaxed_in": "r²SCAN-L", "starting_structure": "a measured one from the Crystallography Open Database"}, "values": {"lowest_optical_vibration_at_Γ_in_cm⁻¹": 200, "highest_vibration_at_Γ_without_the_longitudinal_shift_in_cm⁻¹": 200}, "notes_on_the_results": {"notes": ["Optical vibrations at Γ in cm⁻¹: 200 (×3). Its kinetic energy is 55% Zn and 45% Se. In a polar crystal these are the transverse frequencies.", "Each element's frequency in cm⁻¹, if one of its atoms moved in every primitive cell, all in step, with the other atoms held, as a root mean square over sites and directions: Zn 148 and Se 135. The root mean square of all the frequencies at Γ, with the three acoustic ones as zero, is 142 cm⁻¹."]}, "run_times": {"this_calculation": ["VASP, r²SCAN-L forces in one displaced cell for Γ phonons, 4 runs (2 atoms, 7×7×7 k-mesh): 24 to 37 s each on 16 vCPUs (AMD EPYC), summing to 2.1 min."]}}